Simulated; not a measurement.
{"formula": "C17H16INO2", "space_group": "P2_1", "property": "spin–orbit splittings at the band edges", "method": {"name": "r²SCAN with spin–orbit coupling", "program": "dft", "known_error": "In our tests on 11 semiconductors with no atom heavier than tellurium, r²SCAN's split-off energies were typically 5% under the measured ones (in Carrier and Wei, arXiv:cond-mat/0403409), while its gaps are usually too narrow, and its spin splittings have had only one test against measurement (Sakano et al., arXiv:1205.3005)."}, "notes": ["The bands, and so the gap, were made self-consistent with spin–orbit coupling, with no atom moved.", "Coordinates of k are in the reciprocal axes of the conventional cell.", "The remaining notes are on the crystal's structure and ground state.", "In a crystal of molecules, the gap in r²SCAN+rVV10 was typically 35 to 45% narrower than by G₀W₀ in our tests."], "values": {"r²SCAN_gap_without_the_coupling_eV": 3.03, "r²SCAN_gap_with_the_coupling_eV": 3.01, "valence_top_at": "near k = (0.25, 0, 0.33)", "conduction_bottom_at": "near k = (0, 0.42, 0.5)", "valence_spin_splitting_meV": 3, "valence_spin_splitting_coefficient_α_eV_Å": "under 0.05", "conduction_spin_splitting_meV": 0}, "structure": {"cell": {"a": 8.594, "b": 5.096, "c": 17.852, "beta": 102.1}, "sites": [["C", "2a", 0.0078, 0, 0.3473], ["C", "2a", 0.0091, 0.3715, 0.1692], ["C", "2a", 0.0671, 0.6459, 0.8252], ["C", "2a", 0.1155, 0.4189, 0.1165], ["C", "2a", 0.1233, 0.2489, 0.0556], ["C", "2a", 0.1734, 0.5964, 0.7706], ["C", "2a", 0.1775, 0.0289, 0.5115], ["C", "2a", 0.1872, 0.8228, 0.4612], ["C", "2a", 0.2164, 0.6376, 0.1275], ["C", "2a", 0.2316, 0.2913, 0.0092], ["C", "2a", 0.2841, 0.0428, 0.5815], ["C", "2a", 0.3286, 0.4711, 0.8097], ["C", "2a", 0.3018, 0.6277, 0.4827], ["C", "2a", 0.325, 0.6797, 0.081], ["C", "2a", 0.3339, 0.5065, 0.022], ["C", "2a", 0.401, 0.852, 0.601], ["C", "2a", 0.4099, 0.6425, 0.5523], ["H", "2a", -0.0034, 0.5311, 0.2081], ["H", "2a", 0.0533, 0.4802, 0.8617], ["H", "2a", 0.0433, 0.0828, 0.0439], ["H", "2a", 0.0589, 0.6131, 0.3691], ["H", "2a", 0.0872, 0.1781, 0.4959], ["H", "2a", 0.1927, 0.7751, 0.74], ["H", "2a", 0.2106, 0.7748, 0.1734], ["H", "2a", 0.2355, 0.1552, 0.9629], ["H", "2a", 0.2753, 0.2026, 0.6203], ["H", "2a", 0.3063, 0.2956, 0.8411], ["H", "2a", 0.3063, 0.4641, 0.4445], ["H", "2a", 0.3996, 0.4159, 0.7682], ["H", "2a", 0.3969, 0.6115, 0.8498], ["H", "2a", 0.4015, 0.8502, 0.0908], ["H", "2a", 0.4185, 0.541, 0.9857], ["H", "2a", 0.5002, 0.4921, 0.5674], ["O", "2a", 0.0302, 0.2329, 0.3608], ["O", "2a", 0.0967, 0.4033, 0.7138], ["N", "2a", 0.0809, 0.7978, 0.3903], ["I", "2a", 0.4294, 0.3924, 0.296]], "relaxed_in": "r²SCAN+rVV10", "starting_structure": "a measured one from the Crystallography Open Database"}, "ground_state": {"method": "r²SCAN+rVV10", "program": "dft", "energy_above_hull_meV_per_atom": 209, "magnetic_order": "none"}, "notes_on_the_results": {"notes": ["Without the coupling, neither edge is a threefold level that lies clear of the other bands, so no split-off energy is given.", "Spins at the valence edge: the band's two branches lie 2.5 meV apart. The edge lies 0.184 Å⁻¹ from the zone-boundary point k = (0, 0, 0.5), where time reversal makes them meet, and under 1 meV higher than the band there. Near that point they have no splitting that is linear in k, or one with a coefficient under 0.05 eV Å. The fit gives about 0.019, which is too small to be resolved here.", "Spins at the conduction edge: the band's two branches lie within 1 meV of each other. The edge lies 0.103 Å⁻¹ from the zone-boundary point k = (0, 0.5, 0.5), where time reversal makes them meet, and 30 meV lower than the band there. That is more than the splitting, so the edge has been moved by something else, and no linear coefficient describes it.", "The remaining notes are on the crystal's structure and ground state.", "Its volume ends 6% smaller than in the measured structure from which it began. The calculation leaves out thermal and zero-point expansion."]}, "run_times": {"this_property": ["r²SCAN single point, 2 runs (74 atoms): 22 s (12 k-points) and 71 s (60 k-points) on 16 vCPUs (Intel Xeon).", "r²SCAN single point with band energies, 2 runs (74 atoms, 12 k-points): 40 s (bands at 21 k-points) and 64 s (bands at 43 k-points) on 16 vCPUs (Intel Xeon).", "r²SCAN+SOC single point with band energies (74 atoms, 12 k-points, with a search for the band edges over many further k-points): 7.4 min on 16 vCPUs (Intel Xeon).", "Together these used 2.8 vCPU-hours."]}}